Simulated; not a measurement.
{"formula": "NaNiO2", "space_group": "C2/m", "property": "the elastic constants, and the bulk, shear and Young's moduli", "method": {"name": "small strains, starting from the crystal as relaxed in rev-vdW-DF2", "program": "VASP 6.6.1", "run_in": "rev-vdW-DF2", "as_run": ["VASP strained the relaxed crystal, in rev-vdW-DF2."], "by_quantity": ["bulk modulus: rev-vdW-DF2, Hill's mean"], "in_general": "The cell is strained slightly along each independent direction, its atoms are relaxed, and the elastic constants are read from the stresses, in the ground state's own method and magnetic order. The moduli are Hill's means for a dense polycrystal at 0 K. They say how a perfect crystal gives at first, and nothing of when it yields or breaks. Our DFT code, VASP or ABINIT gives the forces and stresses, and our own scripts fit the constants to them. Outside our DFT code they also relax the atoms, and they correct VASP's stress for its cutoff.", "caveats": ["The ground state's runs didn't search the filling of the open d or f shell, so a state of lower energy, perhaps with a gap, may have been missed."]}, "notes": ["VASP strained the relaxed crystal, in rev-vdW-DF2."], "structure": {"cell": {"a": 5.415, "b": 2.846, "c": 5.552, "beta": 111.14}, "sites": [["Na", "2a", 0, 0, 0], ["Ni", "2d", 0, 0.5, 0.5], ["O", "4i", 0.2126, 0, 0.696]], "relaxed_in": "rev-vdW-DF2", "starting_structure": "a measured one from the Crystallography Open Database"}, "values": {"bulk_modulus_in_GPa": 118, "shear_modulus_in_GPa": 69, "Young's_modulus_in_GPa": 173}, "notes_on_the_results": {"notes": ["Elastic constants in GPa (atoms relaxed under strains of about 2%, x along a and y in the plane of a and b): C₁₁ = 170, C₁₂ = 92.7, C₁₃ = 60.8, C₂₂ = 297, C₂₃ = 72.7, C₃₃ = 195, C₄₄ = 67.6, C₅₅ = 64.0, C₆₆ = 79.9, C₁₅ = 11.4, C₂₅ = 13.9, C₃₅ = 11.8, C₄₆ = 22.3.", "A polycrystal, by Hill's mean: bulk modulus 118 GPa, shear modulus 68.7 GPa, Young's modulus 173 GPa, Poisson's ratio 0.26."]}, "run_times": {"this_calculation": ["The learned potential PET-OMat, finite-difference Hessian to precondition DFT's relaxation, 9 runs (4 atoms): 6 to 8 s each on 4 vCPUs (AMD EPYC), summing to 62 s.", "VASP, rev-vdW-DF2 relaxation in a fixed cell for the elastic constants, 9 runs (4 atoms, 26×26×26 k-mesh, spin-polarised): from 1.8 h (2 steps) to 5.6 h (3 steps) on 16 vCPUs, summing to 28 h.", "Together these used 448 vCPU-hours."]}}